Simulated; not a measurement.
{"formula": "CoPd9Cu2", "space_group": "P4/mmm", "property": "magnetocrystalline anisotropy and orbital moments", "method": {"name": "r²SCAN with spin–orbit coupling, in the projected form, by second variation, summed by tetrahedra", "program": "dft", "known_error": "On 20 ferromagnetic metals in our tests, given their measured structures and orders, it had the measured easy direction for 16 and the anisotropy constant within a factor of two for 10, but another order can reverse its sign. r²SCAN has no unique form for spins that can tilt. On 60 random magnets with small cells, in the DFT code but with smearing, older PAW data and coarser k-meshes, the spin–orbit part in its multicollinear form, which we trust less, differed from the projected form's by a median of 21%, and had the other sign for 6. In the projected form, second variation came within 10% of self-consistent runs for 56 of the 58 of those that had both."}, "notes": ["The anisotropy field is 2K/M, the magnetic hardness is √(K/μ₀M²), and the bound on the energy product is for a coercivity as large as that field.", "The anisotropy is for 0 K, and includes the dipolar energy. We haven't tested the orbital moments against measurements.", "An element's sites are numbered as they come in the structure.", "The remaining notes are on the crystal's structure and ground state.", "r²SCAN puts the magnetic metals Cr, Fe and Co too low in energy beside many of their compounds, so one that has been made can seem unstable, most of all where that element is among its competing phases.", "r²SCAN can give a metal moments that are too large, or that the real one lacks, and can choose the wrong order."], "caution": "The crystal's structure or ground state is in some doubt; see the notes after the results.", "values": {"anisotropy_constant_MJ_per_m3": 0.44, "anisotropy_energy_meV_per_magnetic_atom": 0.47, "easy_axis": "c", "direction_is_clear_of_the_k_point_error": true, "anisotropy_field_T": 3.8, "magnetic_hardness_parameter": 2.58, "bound_on_the_energy_product_kJ_per_m3": 17, "spin_magnetisation_T": 0.29, "orbital_moments_μB": {"spins along c": {"Co": 0.088, "Pd1": 0.035, "Pd2": 0.017, "Pd3": 0.019, "Pd4": 0.025}, "spins along a": {"Co": 0.085, "Pd1": 0.032, "Pd2": 0.018, "Pd3": 0.022, "Pd4": 0.023}}}, "structure": {"cell": {"a": 3.843, "c": 11.534}, "sites": [["Co", "1a", 0, 0, 0], ["Pd", "1c", 0.5, 0.5, 0], ["Pd", "2e", 0, 0.5, 0.5], ["Pd", "2h", 0.5, 0.5, 0.3332], ["Pd", "4i", 0, 0.5, 0.1664], ["Cu", "2g", 0, 0, 0.3345]], "relaxed_in": "r²SCAN", "starting_structure": "a calculated one from the Alexandria database"}, "ground_state": {"method": "r²SCAN", "program": "dft", "energy_above_hull_meV_per_atom": 17, "magnetic_order": "ferromagnetic", "kind_of_order_is_decided_in_this_method": false}, "notes_on_the_results": {"notes": ["Spin–orbit coupling is added to the collinear state by second variation. In r²SCAN the spin moments within atomic spheres are Co 2.35, Pd1 0.27, Pd2 0.17, Pd3 0.19, Pd4 0.25 μB.", "The easy axis is c. Spins at right angles to it, along a, cost 0.47 meV per magnetic atom more, so K = 0.44 MJ/m³, to within about 0.05 from the k-points and how they are summed.", "In meV per magnetic atom, the energy along a less that along c is made of +0.44 from spin–orbit coupling in second variation with smearing, +0.06 from removing the smearing and −0.03 from the dipolar fields between the atoms (without a sample's shape). Half the change in each element's spin–orbit energy is Co +0.03, Pd +0.38, Cu +0.01. That splits what two elements cause together equally between them, and would add up to the first part if second order were exact.", "Orbital moments are means over a site's atoms, projected on orthogonalised (Löwdin) atomic orbitals, in second variation, and positive where parallel to the atom's spin.", "The dipolar part is summed over the spin density of the run without spin–orbit coupling. It leaves out each atom's field on itself, taking an atom to be all the points that lie nearest to it.", "In its projected form, r²SCAN sees the spin density only along the direction that is being tested, so a tilt of the spins away from that direction has no exchange field.", "The finest k-mesh has 2,304 points. The directions' energies are summed on it by tetrahedra, which have no smearing but converge more slowly with the k-mesh. The density, the spin and orbital moments and the elements' shares have a Gaussian smearing of 0.1 eV. The PAW data and the cutoff, of 561 eV, are the defaults of the DFT code.", "The remaining notes are on the crystal's structure and ground state.", "The magnetic order is undecided, since the lowest states are too close to rank with confidence."]}, "run_times": {"this_property": ["r²SCAN single point (12 atoms, 288 k-points, spin-polarised): 20 s on 8 vCPUs (Intel Xeon).", "NumPy and SciPy, dipolar sum over the spin density: 4 s on 8 vCPUs (Intel Xeon).", "r²SCAN single point with force-theorem magnetic anisotropy, continued from the converged state (12 atoms, 288 k-points, 2,304-point k-mesh for the non-self-consistent bands, spin-polarised): 2.4 min on 8 vCPUs (Intel Xeon).", "Together these used 22 vCPU-minutes."]}}